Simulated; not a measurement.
{"material": "amorphous SiO₂/largely crystalline HfO₂ with an oxide layer of Ba", "family": "dipole layers between amorphous silica and largely crystalline hafnia", "design": {"dopant": "Ba", "codopant": null, "share": 50}, "added_cations_1e14_per_cm2": {"Ba": 7.26}, "method": "Learned potentials made this structure. NEP89 quenched the two films, and PET-MAD relaxed them, and then, with every mass set to 25 u, melted the middle of the stack at 5000 K, held it at 3200 K for 4.5 ps, cooled it to 1400 K in 9 ps and then to 100 K, and relaxed it. r²SCAN at 500 eV (PAW, Γ point, dipole correction) then relaxed it for up to 12 steps, towards 0.12 eV/Å. Atoms tagged 0 stayed where the potentials put them, and those tagged 2 moved as one body. The undoped stacks' and crystalline oxides' values were calculated beforehand in the DFT code, with the same PAW files. A threshold shift is the vacuum step of a blank, which is the same stack with a layer of HfO₂, less this stack's.", "check_against_measurements": "This method missed its check: for six elements, differences between mean shifts were 0.32 V off, where 0.25 was allowed and predicting no change gives 0.44. That supports a large change's direction, and not its size. The other quantities are unchecked. No measured shift was compared for Ba.", "limits": "There is no silicon channel, gate metal or fixed charge, and the layer was put at the interface by hand. The potentials have no explicit long-range electrostatics. PET-MAD's energies favour large dipoles more than r²SCAN's do, so it probably exaggerates differences between layers. The slab's free faces can set its gap. The melt's height is fixed by an assumed volume for each oxide, which the added thickness mostly repeats.", "note": "This is one small glass. Its step scatters from glass to glass by 0.6 to 1.2 V, depending on the layer, so only the mean of many is a prediction. A state's shares are as the DFT code divides it among the atoms, and another division would give other shares.", "zero_of_the_shifts": "The blank only adds HfO₂ to HfO₂, which should shift nothing, yet its vacuum step lies 0.26 ± 0.05 V from that of the stack with no layer, for an unknown cause. So the zero of these shifts is unsure by about that much, and those from the blank were mostly more negative than the measured ones.", "threshold_shift_of_all_cells_V": {"mean": -1.329, "standard_error": 0.079, "cells": 126, "mean_from_the_stack_with_no_layer": -1.066}, "r2SCAN": {"vacuum_step_hafnia_less_silica_eV": 0.522, "slab_gap_eV": 3.515, "highest_filled_state_shares": {"Si": 0.0, "O": 0.95, "Hf": 0.05, "Ba": 0.0}, "lowest_empty_state_shares": {"Si": 0.27, "O": 0.67, "Hf": 0.0, "Ba": 0.06}, "threshold_shift_V": -1.763, "largest_force_left_eV_per_angstrom": 0.112, "dopants": {"Ba": {"effective_coordination_number": 5.77, "oxygen_bond_angstrom": 2.741, "share_of_its_oxygens_on_Si": 0.7, "share_of_its_oxygens_on_Hf": 0.48}}, "Si_O_Si_bridges": 40, "oxygens_on_one_Si": 16, "O_O_bonds": 0}, "structure_from_the_learned_potentials": {"cell_angstrom": [10.5, 10.5, 30.0], "elements": "Si Si O O O O Si Si O Si Si Si O O Si O O O O O Si Si Si O Si Si O O Si Si O Si O O O O O Si Si O O O O O O O O O O O Si O Si O O O Si O O O Si O O O O O O O O Si Si O O O O O Hf Hf Hf O O O Hf O O O O O Hf O Hf O Hf O O O O Hf O O Hf O Hf Hf Hf O O Hf Hf O Hf O O O O O Hf O O O O O Hf Hf Hf O Hf O Hf O O O O O O Hf O O O O O Hf O Hf Ba O Ba Ba O O Ba Ba Ba O O O O Ba O Ba", "tags": "1110111010001000001010101001111100010000111001100100101001011110011001011121111112121222212121211222122211121122221211122121211222111122222211211111111111111111", "positions_angstrom": [[0.44, 9.43, 10.045], [8.417, 0.836, 9.289], [1.759, 5.892, 9.86], [2.651, 1.291, 7.334], [0.83, 10.315, 14.867], [2.585, 9.256, 13.349], [6.114, 7.703, 17.387], [8.625, 1.405, 6.225], [8.601, 7.139, 12.526], [2.862, 2.906, 7.265], [1.826, 6.92, 8.618], [10.411, 3.842, 6.175], [7.98, 9.778, 12.169], [6.499, 3.457, 7.498], [7.624, 4.631, 7.542], [4.256, 3.054, 6.344], [7.015, 5.874, 6.718], [8.949, 10.359, 5.802], [4.157, 0.941, 15.836], [7.37, 8.236, 5.677], [4.144, 9.06, 12.804], [3.783, 0.12, 7.372], [3.369, 3.197, 10.324], [3.461, 9.398, 6.341], [8.591, 8.471, 11.549], [7.291, 8.768, 8.883], [8.755, 1.414, 7.868], [9.624, 5.71, 14.501], [0.91, 4.884, 10.86], [8.458, 3.909, 10.326], [0.773, 2.456, 16.015], [4.865, 2.39, 15.805], [2.096, 7.242, 5.472], [6.136, 8.044, 7.993], [7.091, 1.838, 5.739], [5.015, 10.274, 13.379], [9.135, 4.276, 7.088], [0.604, 6.722, 5.959], [6.324, 7.329, 6.529], [3.176, 3.6, 8.723], [1.981, 3.662, 11.132], [10.155, 8.465, 11.066], [8.181, 2.219, 10.149], [7.843, 4.937, 9.106], [9.776, 2.42, 5.593], [7.603, 7.986, 10.261], [1.295, 8.425, 9.084], [1.421, 3.504, 6.758], [3.222, 7.095, 7.794], [10.07, 4.201, 10.242], [3.409, 7.758, 6.316], [8.639, 8.682, 7.924], [10.015, 6.565, 13.232], [4.869, 7.239, 5.808], [4.003, 9.408, 11.194], [10.0, 7.893, 5.694], [8.78, 8.806, 6.275], [1.617, 10.408, 10.592], [7.026, 10.352, 9.131], [7.711, 4.228, 11.686], [1.414, 8.856, 14.431], [3.604, 3.4, 16.198], [3.564, 1.543, 10.558], [5.224, 0.85, 7.148], [3.758, 9.966, 8.833], [0.49, 5.72, 12.186], [4.647, 3.839, 10.983], [0.204, 5.249, 5.338], [0.657, 6.54, 7.576], [3.216, 10.457, 10.277], [5.748, 2.313, 6.626], [9.741, 10.486, 9.673], [6.009, 4.188, 19.088], [2.103, 5.419, 17.142], [7.91, 2.484, 24.656], [6.693, 0.833, 19.043], [7.634, 5.498, 19.24], [4.633, 3.913, 20.504], [5.07, 7.617, 20.532], [6.406, 9.308, 17.239], [5.292, 2.883, 14.296], [2.66, 5.989, 24.65], [0.026, 7.901, 20.419], [10.351, 2.487, 24.599], [0.281, 7.928, 13.713], [7.912, 5.983, 24.651], [2.653, 9.488, 24.654], [10.305, 7.74, 22.642], [9.056, 7.736, 24.229], [1.281, 7.553, 18.901], [6.469, 9.484, 23.129], [3.241, 3.942, 19.046], [9.057, 0.733, 24.231], [1.103, 5.876, 20.983], [7.582, 4.231, 22.839], [3.734, 2.039, 20.661], [8.86, 1.379, 17.705], [3.803, 0.735, 24.229], [5.056, 0.734, 22.644], [7.585, 0.732, 22.843], [9.894, 0.931, 15.921], [5.056, 7.733, 22.642], [3.804, 7.737, 24.226], [3.806, 4.236, 24.231], [7.375, 2.704, 18.368], [6.17, 9.342, 20.994], [0.977, 2.51, 20.999], [1.22, 5.989, 23.123], [8.097, 9.988, 18.194], [6.443, 6.238, 20.863], [6.47, 5.983, 23.128], [7.584, 7.736, 22.841], [5.056, 4.235, 22.646], [10.307, 0.735, 22.643], [1.149, 9.572, 20.977], [10.352, 5.988, 24.596], [1.988, 3.245, 17.457], [5.76, 7.091, 15.962], [9.124, 9.568, 16.516], [2.334, 7.74, 22.835], [2.335, 0.739, 22.838], [3.735, 10.057, 19.959], [6.469, 2.481, 23.129], [5.337, 0.674, 20.554], [1.217, 9.489, 23.124], [8.501, 3.591, 19.935], [2.088, 0.877, 20.327], [10.348, 9.489, 24.598], [1.22, 2.488, 23.126], [2.658, 2.488, 24.655], [8.593, 1.46, 14.658], [9.189, 9.0, 19.482], [9.32, 6.137, 20.072], [3.807, 6.014, 20.497], [5.094, 9.484, 24.596], [9.057, 4.233, 24.226], [5.1, 2.484, 24.603], [5.102, 5.988, 24.602], [7.905, 9.485, 24.662], [2.334, 4.238, 22.839], [2.017, 8.039, 15.664], [10.277, 4.173, 20.54], [10.306, 4.234, 22.641], [2.225, 5.744, 19.176], [7.822, 3.924, 14.952], [4.707, 7.575, 13.002], [6.325, 1.708, 12.204], [2.559, 1.576, 13.923], [8.138, 4.456, 17.516], [4.901, 7.587, 18.493], [3.655, 5.946, 15.176], [10.243, 6.769, 16.833], [5.832, 6.035, 11.165], [1.918, 1.357, 18.428], [0.685, 4.286, 18.793], [7.482, 7.141, 18.069], [6.181, 2.536, 16.748], [7.078, 9.222, 14.585], [6.151, 2.516, 21.067], [3.3, 9.662, 17.381]]}, "structure_after_r2SCAN": {"cell_angstrom": [10.5, 10.5, 30.0], "elements": "Si Si O O O O Si Si O Si Si Si O O Si O O O O O Si Si Si O Si Si O O Si Si O Si O O O O O Si Si O O O O O O O O O O O Si O Si O O O Si O O O Si O O O O O O O O Si Si O O O O O Hf Hf Hf O O O Hf O O O O O Hf O Hf O Hf O O O O Hf O O Hf O Hf Hf Hf O O Hf Hf O Hf O O O O O Hf O O O O O Hf Hf Hf O Hf O Hf O O O O O O Hf O O O O O Hf O Hf Ba O Ba Ba O O Ba Ba Ba O O O O Ba O Ba", "tags": "1110111010001000001010101001111100010000111001100100101001011110011001011121111112121222212121211222122211121122221211122121211222111122222211211111111111111111", "positions_angstrom": [[0.452, 9.43, 10.063], [8.429, 0.823, 9.29], [1.763, 5.89, 9.848], [2.651, 1.291, 7.334], [1.1, 10.072, 15.114], [2.664, 9.114, 13.37], [6.35, 7.471, 17.497], [8.625, 1.405, 6.225], [8.659, 7.103, 12.535], [2.862, 2.906, 7.265], [1.826, 6.92, 8.618], [10.411, 3.842, 6.175], [7.955, 9.754, 12.235], [6.499, 3.457, 7.498], [7.624, 4.631, 7.542], [4.256, 3.054, 6.344], [7.015, 5.874, 6.718], [8.949, 10.359, 5.802], [4.648, 0.572, 15.943], [7.37, 8.236, 5.677], [4.205, 9.02, 12.784], [3.783, 0.12, 7.372], [3.396, 3.191, 10.328], [3.461, 9.398, 6.341], [8.597, 8.468, 11.607], [7.291, 8.768, 8.883], [8.755, 1.414, 7.868], [9.7, 5.621, 14.52], [0.928, 4.871, 10.848], [8.492, 3.898, 10.312], [1.017, 2.218, 16.171], [5.194, 2.093, 15.957], [2.096, 7.242, 5.472], [6.136, 8.044, 7.993], [7.091, 1.838, 5.739], [4.982, 10.316, 13.314], [9.135, 4.276, 7.088], [0.604, 6.722, 5.959], [6.324, 7.329, 6.529], [3.176, 3.6, 8.723], [2.007, 3.661, 11.108], [10.157, 8.503, 11.1], [8.202, 2.217, 10.128], [7.843, 4.937, 9.106], [9.776, 2.42, 5.593], [7.628, 8.006, 10.271], [1.283, 8.42, 9.081], [1.421, 3.504, 6.758], [3.222, 7.095, 7.794], [10.1, 4.185, 10.194], [3.409, 7.758, 6.316], [8.639, 8.682, 7.924], [10.054, 6.513, 13.267], [4.869, 7.239, 5.808], [3.999, 9.352, 11.174], [10.0, 7.893, 5.694], [8.78, 8.806, 6.275], [1.635, 10.406, 10.59], [7.026, 10.352, 9.131], [7.773, 4.197, 11.686], [1.575, 8.636, 14.502], [3.836, 2.982, 16.302], [3.598, 1.534, 10.526], [5.224, 0.85, 7.148], [3.758, 9.966, 8.833], [0.499, 5.684, 12.174], [4.679, 3.833, 10.984], [0.204, 5.249, 5.338], [0.657, 6.54, 7.576], [3.234, 10.444, 10.29], [5.748, 2.313, 6.626], [9.76, 10.486, 9.651], [6.289, 3.963, 19.219], [2.41, 5.152, 17.242], [8.199, 2.23, 24.772], [6.967, 0.571, 19.18], [7.918, 5.269, 19.36], [4.917, 3.665, 20.63], [5.332, 7.372, 20.66], [6.638, 9.077, 17.43], [5.607, 2.648, 14.458], [2.949, 5.734, 24.766], [0.342, 7.644, 20.537], [10.641, 2.232, 24.715], [0.358, 7.854, 13.747], [8.201, 5.728, 24.768], [2.942, 9.233, 24.77], [10.595, 7.485, 22.759], [9.346, 7.481, 24.345], [1.591, 7.309, 18.992], [6.759, 9.229, 23.245], [3.54, 3.688, 19.151], [9.346, 0.478, 24.347], [1.4, 5.63, 21.086], [7.872, 3.976, 22.956], [4.012, 1.786, 20.788], [9.142, 1.111, 17.91], [4.093, 0.48, 24.345], [5.345, 0.479, 22.761], [7.874, 0.477, 22.959], [10.132, 0.677, 16.131], [5.346, 7.478, 22.758], [4.093, 7.482, 24.342], [4.095, 3.981, 24.347], [7.652, 2.445, 18.598], [6.448, 9.08, 21.105], [1.263, 2.262, 21.104], [1.509, 5.734, 23.239], [8.361, 9.719, 18.363], [6.728, 6.009, 20.972], [6.759, 5.728, 23.244], [7.873, 7.481, 22.957], [5.345, 3.98, 22.762], [10.596, 0.48, 22.76], [1.446, 9.312, 21.091], [10.642, 5.733, 24.712], [2.243, 2.975, 17.618], [5.956, 6.945, 16.045], [9.344, 9.318, 16.666], [2.623, 7.485, 22.951], [2.624, 0.484, 22.954], [4.011, 9.789, 20.055], [6.758, 2.226, 23.245], [5.604, 0.408, 20.678], [1.506, 9.234, 23.24], [8.783, 3.371, 20.092], [2.367, 0.626, 20.461], [10.637, 9.234, 24.715], [1.51, 2.233, 23.242], [2.948, 2.233, 24.771], [8.82, 1.21, 14.885], [9.486, 8.722, 19.612], [9.62, 5.903, 20.158], [4.09, 5.746, 20.637], [5.384, 9.229, 24.713], [9.346, 3.978, 24.343], [5.39, 2.229, 24.719], [5.392, 5.733, 24.718], [8.194, 9.23, 24.778], [2.624, 3.983, 22.956], [2.22, 7.708, 15.634], [10.572, 3.939, 20.67], [10.596, 3.979, 22.757], [2.53, 5.496, 19.289], [8.086, 3.694, 15.165], [4.864, 7.587, 13.01], [6.33, 1.703, 12.165], [2.786, 1.354, 14.185], [8.438, 4.182, 17.666], [5.141, 7.304, 18.606], [3.925, 5.674, 15.33], [10.472, 6.54, 16.935], [5.973, 6.016, 11.317], [2.2, 1.079, 18.544], [0.983, 4.044, 18.916], [7.722, 6.866, 18.134], [6.468, 2.323, 16.924], [7.023, 9.452, 14.809], [6.445, 2.26, 21.15], [3.502, 9.344, 17.514]]}, "run_times": ["melt and quench of 2 cells with the learned potential PET-MAD, 64 runs (160 atoms): 2,282 to 7,462 s each on 4 vCPUs (AMD EPYC, Intel Xeon).", "r²SCAN relaxation, 126 runs (160 atoms): 100 to 864 s each on 16 vCPUs (AMD EPYC, Intel Xeon).", "HSE06 single point, 4 runs (160 atoms): 441 to 710 s each on 16 vCPUs (AMD EPYC, Intel Xeon)."]}